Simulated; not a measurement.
{"formula": "C4H8Br2CdN8", "space_group": "P2_1/c", "property": "dielectric response", "method": {"name": "r²SCAN perturbation theory for the field, and r²SCAN+rVV10 finite displacements for the vibrations, at 0 K", "program": "dft"}, "notes": ["Harmonic stretches of bonds to H lie several per cent above the real ones.", "Any group that turns in the real crystal, and would add to the static permittivity, is held here in one orientation.", "The indices and the reflectance, at normal incidence, hold well below the gap and above the vibrations, and the polarisability is by Clausius and Mossotti's relation. A single permittivity is a mean over directions, and the single index and the reflectance follow from the mean electronic permittivity. The principal indices are listed lowest first, and the birefringence is their spread.", "Tensors have x along a and y in the plane of a and b, and a Born tensor is that of the atom at its site's listed position, with a row for each direction of the field. An element's sites are numbered in the structure's order.", "The listed frequencies are harmonic, at Γ and transverse, with each degenerate set given once. Stability away from Γ wasn't calculated.", "The remaining notes are on the crystal's structure and ground state.", "The gap in r²SCAN+rVV10 is typically 20 to 30% too narrow, by our tests."], "values": {"static_permittivity": 5.73, "electronic_permittivity": 3.06, "ionic_permittivity": 2.68, "refractive_index": 1.75, "principal_refractive_indices": [1.601, 1.721, 1.909], "birefringence": 0.308, "reflectance_below_the_gap": 0.074, "electronic_polarisability_Å3_per_formula_unit": 26.7, "static_permittivity_tensor": [[6.22, 0, -0.48], [0, 5.47, 0], [-0.48, 0, 5.51]], "electronic_permittivity_tensor": [[2.87, 0, -0.49], [0, 2.96, 0], [-0.49, 0, 3.34]], "born_charges_e": [{"site": "Cd", "mean": 2.57, "tensor": [[2.75, 0, -0.47], [0.01, 2.2, 0.16], [-0.11, -0.04, 2.76]]}, {"site": "C1", "mean": 1.19, "tensor": [[0.73, -0.64, -0.87], [-0.42, 0.5, 0.79], [-1.06, 1.31, 2.33]]}, {"site": "C2", "mean": 2.07, "tensor": [[1.35, 0.6, -0.97], [0.38, 2.36, 0.41], [-1.41, -0.28, 2.5]]}, {"site": "N1", "mean": -1.6, "tensor": [[-1.17, -0.09, 1.13], [0.12, -1.06, 0.2], [1.36, 0.48, -2.58]]}, {"site": "N2", "mean": -1.38, "tensor": [[-0.95, -0.24, 0.53], [-0.23, -1.0, 0.27], [0.63, 0.26, -2.18]]}, {"site": "N3", "mean": -1.2, "tensor": [[-0.76, -0.11, 0.29], [-0.18, -1.33, 0.65], [0.36, 0.42, -1.51]]}, {"site": "N4", "mean": -1.18, "tensor": [[-0.92, -0.39, 0.09], [-0.36, -1.75, -0.15], [0.3, 0.41, -0.86]]}, {"site": "H1", "mean": 0.56, "tensor": [[0.36, -0.12, 0.05], [-0.13, 0.98, -0.09], [0.08, -0.05, 0.34]]}, {"site": "H2", "mean": 0.46, "tensor": [[0.43, -0.2, 0.09], [-0.28, 0.73, 0.3], [0.06, 0.04, 0.22]]}, {"site": "H3", "mean": 0.46, "tensor": [[0.38, -0.01, -0.11], [0.02, 0.46, -0.03], [-0.09, 0.1, 0.54]]}, {"site": "H4", "mean": 0.52, "tensor": [[0.51, 0.07, -0.23], [0.19, 0.26, -0.29], [-0.25, -0.18, 0.78]]}, {"site": "Br", "mean": -1.17, "tensor": [[-1.33, -0.05, 0.23], [-0.06, -1.23, 0.23], [0.07, 0.17, -0.94]]}], "infrared_active_frequencies_cm-1": [24, 37, 43, 57, 70, 76, 86, 94, 100, 107, 112, 123, 126, 135, 138, 147, 148, 156, 159, 173, 174, 193, 211, 265, 272, 446, 456, 489, 502, 507, 523, 550, 555, 564, 566, 599, 608, 670, 675, 715, 717, 722, 738, 931, 934, 1075, 1077, 1139, 1141, 1320, 1320, 1547, 1560, 1570, 1578, 1661, 1663, 1680, 1684, 2216, 2220, 3377, 3382, 3424, 3439, 3493, 3494, 3608, 3611], "permittivity_that_each_adds": [0.01, 0.01, 0.09, 0.02, 0.0, 0.13, 0.01, 0.17, 0.26, 0.01, 0.58, 0.02, 0.0, 0.02, 0.01, 0.21, 0.04, 0.29, 0.02, 0.01, 0.0, 0.02, 0.02, 0.13, 0.02, 0.17, 0.01, 0.0, 0.03, 0.0, 0.01, 0.13, 0.0, 0.0, 0.01, 0.0, 0.0, 0.01, 0.01, 0.0, 0.0, 0.0, 0.0, 0.0, 0.0, 0.0, 0.0, 0.0, 0.0, 0.0, 0.0, 0.01, 0.0, 0.01, 0.04, 0.0, 0.03, 0.03, 0.0, 0.0, 0.03, 0.01, 0.0, 0.0, 0.0, 0.01, 0.0, 0.0, 0.0], "other_optical_frequencies_cm-1": [38, 49, 59, 62, 74, 82, 85, 91, 107, 115, 118, 120, 132, 134, 148, 152, 170, 172, 186, 208, 253, 262, 467, 472, 486, 501, 510, 524, 554, 557, 563, 566, 599, 607, 670, 676, 714, 718, 722, 737, 930, 934, 1075, 1076, 1139, 1141, 1320, 1320, 1545, 1560, 1571, 1592, 1653, 1674, 1678, 1687, 2214, 2249, 3375, 3382, 3424, 3443, 3491, 3496, 3612, 3612], "highest_polar_longitudinal_frequency_cm-1": 3616}, "structure": {"cell": {"a": 3.895, "b": 8.33, "c": 17.27, "beta": 101.29}, "sites": [["Cd", "2a", 0, 0, 0], ["C", "4e", -0.0059, 0.0131, 0.8103], ["C", "4e", 0.2049, 0.011, 0.6943], ["N", "4e", 0.0525, 0.5602, 0.2489], ["N", "4e", 0.0866, 0.5646, 0.6324], ["N", "4e", 0.2523, 0.5784, 0.1337], ["N", "4e", 0.3114, 0.1631, 0.7001], ["H", "4e", 0.1905, 0.697, 0.1318], ["H", "4e", 0.2178, 0.2379, 0.7376], ["H", "4e", 0.3591, 0.5318, 0.0899], ["H", "4e", 0.3971, 0.2142, 0.6539], ["Br", "4e", 0.4768, 0.7339, 0.4746]], "relaxed_in": "r²SCAN+rVV10", "starting_structure": "a calculated one from the Materials Project"}, "ground_state": {"method": "r²SCAN+rVV10", "program": "dft", "energy_above_hull_meV_per_atom": 95, "magnetic_order": "none"}, "notes_on_the_results": {"notes": ["Of the 2.68 that the ions add to the mean permittivity, 0.58 comes from the vibration at 112 cm⁻¹ (kinetic energy 40% N, 25% Cd and 25% Br), 0.29 from that at 156 cm⁻¹ (73% N and 14% C) and 0.26 from that at 100 cm⁻¹ (43% Cd, 40% Br and 14% N). The lowest vibration that adds 0.1 or more is at 76 cm⁻¹ (45% N, 20% Br, 17% C and 13% Cd), and adds 0.13. The polar vibrations' mean frequency, weighted by what each adds and taken over inverse squares, is 114 cm⁻¹. That leaves out those under 43 cm⁻¹, which together add only 0.02.", "The lowest optical vibration's kinetic energy is 50% Br and 45% Cd, and the highest one's 91% H.", "The structure's symmetry forbids piezoelectricity."], "on_the_method": {"known_error": "In our tests against measurements, in r²SCAN, electronic permittivities of main-group and closed-shell compounds were typically 4% too high (65 crystals), and static ones under 20 were 4% off (85, mostly measured at room temperature), but no tested crystal was molecular or hydrogen-bonded."}}, "run_times": {"this_property": ["r²SCAN+rVV10 finite-difference Γ-point phonons with their ground state (46 atoms, 16 k-points): 12 min on 16 vCPUs (Intel Xeon).", "r²SCAN DFPT permittivity and Born charges with their ground state (46 atoms, 16 k-points, further k-points of its own for the field's response): 58 s on 16 vCPUs (Intel Xeon).", "Together these used 3.5 vCPU-hours."]}}